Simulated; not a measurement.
{"material": "amorphous Zn₀.₆Hf₀.₄O₁.₄ on GaN", "family": "amorphous insulators on GaN and silicon carbide", "design": {"channel": "GaN", "host": "Zn", "guest": "Hf", "share": 0.4, "nitrogen": 0}, "what": "one cell of amorphous Zn₀.₆Hf₀.₄O₁.₄", "formula": "Hf20Zn30O70", "method": "Quenched from the melt with the learned potential PET-MAD, which also gave the vibrations, and relaxed with its cell in r²SCAN (our DFT code). The gap with vibrations is from one snapshot, so its difference from the gap at rest is noisy. A gap is at Γ. It passes over one filled level for every 20 anions, and up to as many empty ones that are spread over fewer than ten atoms. The optical permittivity is from r²SCAN in VASP.", "check_against_measurements": {"summary": "Barriers for holes were compared with 18 photoemission values from three groups, mostly of simple oxides on GaN. A change of insulator within one group's values was 0.63 eV off, against 1.03 eV for predicting no change, but among the metal oxides alone it was hardly better than predicting no change. Barriers for electrons failed the same check (1.6 eV off, no better than no change), and oxynitrides, the interface's own dipole and the other properties are unchecked.", "properties": {"barrier for holes": {"bar": "missed, with an error in a change of 0.63 eV, where 0.5 was allowed and predicting no change gives 1.03", "least_change_taken_as_resolved": "0.65 eV"}}, "failed": {"barrier for electrons": "an error in a change of 1.63 eV, against a bar of 0.50 and 1.60 for predicting no change"}}, "known_limit": "Against 12 measured cases on GaN and SiC, ten of this method's conduction edges were within about 0.8 eV, as often high as low. MgO's was about 3 eV too low, and that of an oxide of Al and Ti 1.5 eV too high. So a change in the barrier for electrons between insulators was no better than predicting none.", "caveats": ["By our own rule, a cell is partly crystallised if its cations' strongest Bragg peak is over half a perfect crystal's. Glassy ones have 0.15 to 0.4 of it, and some lie between.", "The hybrid's gaps of these glasses can miss those of real films by about 2 eV either way. Silica's is 9.9 eV against a measured 8.9 (Afanas'ev and Stesmans, 2000), and MgO's barriers on GaN are 2.3 eV for holes and 0.1 for electrons, against a measured 1.2 and 2.8 (Supardan and colleagues, 2019)."], "quench_ps": 14.7, "partly_crystallised": false, "density_g_cm3": 7.371, "optical_permittivity_zz": 3.973, "gap_ev": {"r2scan": 2.959, "hse06": 4.147, "dielectric_dependent_pbe0": 4.901, "dielectric_dependent_pbe0_with_vibrations": 4.704}, "cations": {"Hf": {"anions_around": 6.3, "median_bond_angstrom": 2.106}, "Zn": {"anions_around": 4.1, "median_bond_angstrom": 1.997}}, "largest_force_left_ev_angstrom": 0.017, "structure_from_learned_potential": {"lattice_angstrom": [[11.446, 0.0, 0.0], [0.0, 11.446, 0.0], [0.0, 0.0, 11.446]], "sites_fractional": [["Zn", 0.9399, 0.3545, 0.7643], ["Hf", 0.0349, 0.2281, 0.0127], ["Zn", 0.1453, 0.2919, 0.3086], ["Hf", 0.3098, 0.6192, 0.0751], ["Zn", 0.8433, 0.9724, 0.4291], ["O", 0.558, 0.0586, 0.4242], ["O", 0.5317, 0.0187, 0.7008], ["O", 0.1034, 0.9871, 0.6081], ["O", 0.9388, 0.567, 0.1709], ["Zn", 0.4413, 0.9435, 0.8214], ["O", 0.483, 0.6829, 0.0947], ["Zn", 0.9542, 0.3988, 0.223], ["O", 0.7171, 0.6846, 0.4185], ["O", 0.3862, 0.028, 0.0727], ["Zn", 0.6404, 0.5246, 0.7472], ["Hf", 0.0892, 0.8189, 0.5413], ["O", 0.1952, 0.7281, 0.6618], ["Hf", 0.4532, 0.8603, 0.1142], ["O", 0.7942, 0.9094, 0.9547], ["Zn", 0.6366, 0.7869, 0.8787], ["O", 0.9355, 0.9798, 0.791], ["O", 0.1321, 0.6894, 0.1094], ["O", 0.5235, 0.2397, 0.6165], ["O", 0.9113, 0.1031, 0.0461], ["O", 0.6567, 0.1993, 0.1731], ["O", 0.2041, 0.9113, 0.4255], ["Zn", 0.238, 0.3211, 0.5975], ["O", 0.7139, 0.8883, 0.5226], ["Zn", 0.3782, 0.2318, 0.406], ["O", 0.6539, 0.6255, 0.8808], ["O", 0.4256, 0.4526, 0.2041], ["O", 0.4604, 0.2637, 0.0969], ["Zn", 0.7407, 0.3358, 0.9419], ["O", 0.9686, 0.7375, 0.6882], ["O", 0.4224, 0.8553, 0.5148], ["O", 0.1062, 0.2589, 0.4884], ["O", 0.1253, 0.0422, 0.1037], ["O", 0.8845, 0.2562, 0.8864], ["Hf", 0.5759, 0.358, 0.201], ["Zn", 0.5733, 0.8813, 0.4309], ["O", 0.4982, 0.8045, 0.2946], ["Zn", 0.6601, 0.0697, 0.2817], ["Zn", 0.5567, 0.5605, 0.9948], ["Hf", 0.5409, 0.1176, 0.051], ["Zn", 0.1, 0.0111, 0.7776], ["Zn", 0.4409, 0.7065, 0.623], ["Hf", 0.0151, 0.4476, 0.4933], ["Hf", 0.2778, 0.1755, 0.8636], ["Zn", 0.6903, 0.9605, 0.6714], ["O", 0.7841, 0.137, 0.46], ["O", 0.7546, 0.811, 0.7406], ["O", 0.293, 0.3154, 0.7585], ["O", 0.1443, 0.4863, 0.6113], ["Hf", 0.8081, 0.7354, 0.5741], ["O", 0.0251, 0.2292, 0.2015], ["O", 0.5389, 0.9001, 0.9517], ["Zn", 0.0737, 0.5974, 0.7315], ["Hf", 0.1628, 0.0771, 0.4683], ["O", 0.3995, 0.4964, 0.964], ["O", 0.3091, 0.7938, 0.9995], ["O", 0.4117, 0.7776, 0.7701], ["O", 0.8778, 0.3847, 0.3781], ["Hf", 0.8287, 0.0791, 0.8862], ["Hf", 0.1568, 0.8679, 0.0828], ["O", 0.6728, 0.1539, 0.9385], ["Hf", 0.9715, 0.0466, 0.208], ["Zn", 0.4284, 0.018, 0.567], ["O", 0.9317, 0.8348, 0.4775], ["O", 0.6503, 0.3919, 0.5092], ["O", 0.7413, 0.7264, 0.1513], ["O", 0.9335, 0.6879, 0.966], ["Zn", 0.3296, 0.3709, 0.0736], ["O", 0.9779, 0.3884, 0.0465], ["Zn", 0.9152, 0.7355, 0.1405], ["O", 0.003, 0.0709, 0.382], ["Zn", 0.1261, 0.6099, 0.269], ["Hf", 0.2465, 0.7773, 0.8281], ["O", 0.0078, 0.4869, 0.8365], ["Zn", 0.7392, 0.8937, 0.1147], ["Zn", 0.3744, 0.5077, 0.3504], ["O", 0.7416, 0.1125, 0.7286], ["O", 0.1954, 0.4804, 0.0846], ["Zn", 0.7697, 0.5528, 0.1364], ["O", 0.0976, 0.8568, 0.9042], ["Hf", 0.047, 0.5477, 0.001], ["Hf", 0.5889, 0.1934, 0.7726], ["O", 0.8084, 0.9856, 0.2539], ["Hf", 0.3239, 0.7848, 0.3679], ["O", 0.5917, 0.972, 0.1551], ["Hf", 0.7539, 0.5128, 0.444], ["O", 0.6432, 0.3591, 0.8017], ["O", 0.3913, 0.6365, 0.4707], ["O", 0.0032, 0.872, 0.1755], ["O", 0.313, 0.137, 0.5415], ["Zn", 0.368, 0.4625, 0.8056], ["O", 0.7261, 0.5851, 0.6175], ["O", 0.3462, 0.3896, 0.4777], ["Zn", 0.2474, 0.593, 0.5415], ["O", 0.197, 0.621, 0.8864], ["O", 0.4655, 0.5335, 0.6885], ["O", 0.2913, 0.8667, 0.2083], ["O", 0.5296, 0.2781, 0.3529], ["Zn", 0.6246, 0.6879, 0.2729], ["O", 0.6679, 0.5038, 0.2808], ["O", 0.6731, 0.4355, 0.059], ["Hf", 0.6304, 0.2158, 0.4816], ["O", 0.0986, 0.1678, 0.8518], ["O", 0.2753, 0.9996, 0.8147], ["Hf", 0.9094, 0.8122, 0.8453], ["O", 0.2267, 0.239, 0.022], ["O", 0.4551, 0.1604, 0.8841], ["O", 0.9176, 0.5874, 0.4982], ["Zn", 0.2727, 0.1163, 0.1521], ["O", 0.1573, 0.6963, 0.4255], ["Zn", 0.4903, 0.4151, 0.5721], ["Zn", 0.9223, 0.2236, 0.4779], ["O", 0.2538, 0.1637, 0.3109], ["O", 0.9222, 0.3457, 0.6043], ["O", 0.1052, 0.4528, 0.3345], ["O", 0.3009, 0.6377, 0.2563]]}, "structure_after_r2scan": {"lattice_angstrom": [[11.61, 0.234, -0.096], [0.234, 11.286, 0.006], [-0.096, 0.006, 11.442]], "sites_fractional": [["Zn", 0.9737, 0.3262, 0.767], ["Hf", 0.0336, 0.2188, 0.0135], ["Zn", 0.1501, 0.2935, 0.3048], ["Hf", 0.3216, 0.6078, 0.0903], ["Zn", 0.8368, 0.9708, 0.4288], ["O", 0.5459, 0.0695, 0.4222], ["O", 0.5313, 0.0194, 0.709], ["O", 0.0989, 0.9971, 0.606], ["O", 0.9348, 0.5653, 0.1645], ["Zn", 0.4424, 0.9441, 0.8277], ["O", 0.492, 0.6783, 0.1043], ["Zn", 0.9516, 0.3966, 0.2266], ["O", 0.7184, 0.6871, 0.4139], ["O", 0.3848, 0.0255, 0.0694], ["Zn", 0.6358, 0.5294, 0.7454], ["Hf", 0.089, 0.8261, 0.539], ["O", 0.207, 0.7478, 0.6514], ["Hf", 0.4528, 0.8583, 0.1164], ["O", 0.7931, 0.9058, 0.9533], ["Zn", 0.6562, 0.7926, 0.8896], ["O", 0.939, 0.9856, 0.7979], ["O", 0.137, 0.6804, 0.1083], ["O", 0.5173, 0.2428, 0.6192], ["O", 0.9086, 0.0997, 0.049], ["O", 0.6543, 0.1988, 0.1708], ["O", 0.204, 0.9153, 0.4252], ["Zn", 0.2476, 0.3205, 0.593], ["O", 0.7088, 0.8915, 0.5217], ["Zn", 0.389, 0.2171, 0.4022], ["O", 0.6583, 0.6272, 0.8819], ["O", 0.4224, 0.4629, 0.1967], ["O", 0.4555, 0.2596, 0.1055], ["Zn", 0.7438, 0.3442, 0.9368], ["O", 0.9786, 0.7332, 0.6888], ["O", 0.4251, 0.8564, 0.5165], ["O", 0.1157, 0.2672, 0.4822], ["O", 0.121, 0.0387, 0.0984], ["O", 0.8814, 0.2533, 0.8891], ["Hf", 0.5735, 0.3607, 0.1981], ["Zn", 0.569, 0.887, 0.4304], ["O", 0.4935, 0.8068, 0.2977], ["Zn", 0.6588, 0.074, 0.2859], ["Zn", 0.5554, 0.5624, 0.985], ["Hf", 0.5378, 0.113, 0.0522], ["Zn", 0.0988, 0.0183, 0.7755], ["Zn", 0.4422, 0.7073, 0.6246], ["Hf", 0.0164, 0.4406, 0.495], ["Hf", 0.2747, 0.181, 0.8573], ["Zn", 0.6885, 0.9615, 0.673], ["O", 0.7757, 0.1358, 0.456], ["O", 0.7655, 0.8124, 0.7392], ["O", 0.2898, 0.3243, 0.7573], ["O", 0.1434, 0.4924, 0.6064], ["Hf", 0.8078, 0.7344, 0.5721], ["O", 0.0283, 0.2241, 0.203], ["O", 0.5416, 0.9001, 0.9591], ["Zn", 0.0759, 0.588, 0.7371], ["Hf", 0.1625, 0.0842, 0.47], ["O", 0.4046, 0.4952, 0.9651], ["O", 0.3113, 0.7797, 0.0006], ["O", 0.416, 0.7816, 0.7727], ["O", 0.8762, 0.3806, 0.3802], ["Hf", 0.8221, 0.0803, 0.889], ["Hf", 0.1571, 0.8591, 0.0791], ["O", 0.6657, 0.1481, 0.9404], ["Hf", 0.9709, 0.0439, 0.2104], ["Zn", 0.4248, 0.0158, 0.5791], ["O", 0.9281, 0.8358, 0.4814], ["O", 0.6479, 0.395, 0.5161], ["O", 0.7422, 0.7282, 0.1494], ["O", 0.943, 0.6894, 0.9635], ["Zn", 0.3297, 0.3611, 0.0614], ["O", 0.9795, 0.3822, 0.0515], ["Zn", 0.913, 0.7367, 0.1377], ["O", 0.9998, 0.078, 0.3858], ["Zn", 0.1254, 0.6145, 0.2734], ["Hf", 0.254, 0.7759, 0.8225], ["O", 0.0185, 0.4729, 0.8424], ["Zn", 0.7387, 0.8984, 0.1162], ["Zn", 0.3761, 0.5012, 0.3536], ["O", 0.7351, 0.1158, 0.729], ["O", 0.2024, 0.4746, 0.0724], ["Zn", 0.7669, 0.5527, 0.1345], ["O", 0.1046, 0.8533, 0.9003], ["Hf", 0.0463, 0.5377, 0.0056], ["Hf", 0.5822, 0.1983, 0.7777], ["O", 0.8105, 0.9883, 0.2526], ["Hf", 0.3249, 0.7878, 0.37], ["O", 0.5893, 0.9699, 0.1637], ["Hf", 0.7498, 0.5118, 0.4459], ["O", 0.6383, 0.3622, 0.8036], ["O", 0.3871, 0.6357, 0.4742], ["O", 0.0072, 0.8671, 0.1754], ["O", 0.3111, 0.1374, 0.5455], ["Zn", 0.3429, 0.4865, 0.8062], ["O", 0.7162, 0.5923, 0.6155], ["O", 0.3501, 0.3834, 0.4737], ["Zn", 0.2436, 0.6012, 0.5429], ["O", 0.2136, 0.6091, 0.8498], ["O", 0.46, 0.5374, 0.6937], ["O", 0.2897, 0.8655, 0.2057], ["O", 0.5327, 0.2893, 0.3536], ["Zn", 0.6222, 0.6874, 0.2675], ["O", 0.6659, 0.5032, 0.2808], ["O", 0.6734, 0.4345, 0.0595], ["Hf", 0.6263, 0.2202, 0.4878], ["O", 0.0931, 0.1854, 0.8382], ["O", 0.2729, 0.0045, 0.8119], ["Hf", 0.92, 0.8131, 0.8406], ["O", 0.2223, 0.2306, 0.0179], ["O", 0.4488, 0.1657, 0.8866], ["O", 0.9091, 0.5809, 0.5044], ["Zn", 0.2674, 0.1069, 0.1519], ["O", 0.1511, 0.7011, 0.4228], ["Zn", 0.4845, 0.4193, 0.5773], ["Zn", 0.914, 0.2201, 0.4725], ["O", 0.2589, 0.1607, 0.3098], ["O", 0.9353, 0.3322, 0.6055], ["O", 0.0968, 0.4551, 0.3305], ["O", 0.2992, 0.6367, 0.2657]]}, "run_times": ["r²SCAN and HSE06 on the channel's crystal in our DFT code (4 atoms): 11 s on 16 vCPUs (Intel Xeon).", "melt, quench and vibrations of the glass with PET-MAD, 6 runs (120 atoms): 1,424 to 3,411 s each on 4 vCPUs (AMD EPYC, Intel Xeon).", "r²SCAN relaxation of the glass in our DFT code, 6 runs (120 atoms): 256 to 557 s each on 16 vCPUs (AMD EPYC, Intel Xeon).", "levels of the glass in our DFT code, once with HSE06 and twice with dielectric-dependent PBE0, 6 runs (120 atoms): 662 to 1,218 s each on 16 vCPUs (AMD EPYC, Intel Xeon).", "melt and quench of the insulator on the channel with PET-MAD, 10 runs (297 atoms): 763 to 1,888 s each on 16 vCPUs (AMD EPYC, Intel Xeon).", "r²SCAN relaxation of the stack in our DFT code, 10 runs (387 atoms): 514 to 1,544 s each on 16 vCPUs (AMD EPYC, Intel Xeon)."]}